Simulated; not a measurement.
{"formula": "FeNiP", "space_group": "I-4m2", "property": "plasma frequency and Fermi velocity", "method": {"name": "r²SCAN", "program": "The DFT code and BoltzTraP2 26.3.1", "known_error": "In our tests on 28 metals, its plasma frequencies missed the measured ones by 13% in the median and were mostly too high, most of all in the magnets Fe and FeSn, at 1.7 and 2.6 times the measured."}, "notes": ["BoltzTraP2 interpolated the bands from 252 irreducible k-points. The sums over the Fermi surface are at 300 K, without spin–orbit coupling. The plasma frequency is Drude's, unscreened. All electrons are taken to have one mean free path λ, which isn't calculated. Correlations that make electrons heavier are left out.", "These are the figures of the magnetic order that is given, and can change much with that order.", "The remaining notes are on the crystal's structure and ground state.", "r²SCAN puts the magnetic metals Cr, Fe and Co too low in energy beside many of their compounds, so one that has been made can seem unstable, most of all where that element is among its competing phases.", "r²SCAN can give a metal moments that are too large, or that the real one lacks, and can choose the wrong order."], "caution": "The crystal's structure or ground state is in some doubt; see the notes after the results.", "values": {"plasma_frequency_eV": 2.59, "rms_fermi_velocity_1e5_m_per_s": 2.57, "resistivity_times_mean_free_path_1e-16_ohm_m2": 20.8, "lowest_plasma_frequency_eV": 1.63, "highest_plasma_frequency_eV": 2.95, "resistivity_times_mean_free_path_along_best_axis_1e-16_ohm_m2": 16.2, "resistivity_times_mean_free_path_along_worst_axis_1e-16_ohm_m2": 48.1}, "structure": {"cell": {"a": 3.658, "c": 5.421}, "sites": [["Fe", "2a", 0, 0, 0], ["Ni", "2b", 0, 0, 0.5], ["P", "2c", 0, 0.5, 0.25]], "relaxed_in": "r²SCAN", "starting_structure": "a calculated one from the Open Quantum Materials Database"}, "ground_state": {"method": "r²SCAN", "program": "dft", "energy_above_hull_meV_per_atom": 50, "magnetic_order": "antiferromagnetic"}, "notes_on_the_results": {"notes": ["The plasma frequency is 2.95 eV in the ab plane and 1.63 along c, with a root mean square of 2.59. On their own k-mesh, these sums have 0.47 states per eV and atom at the Fermi level.", "The resistivity times λ is 16.2 × 10⁻¹⁶ Ω m² in the ab plane and 48.1 along c, with a harmonic mean of 20.8.", "The remaining notes are on the crystal's structure and ground state.", "The crystal's relaxation began in space group F-43m with 3 atoms in the primitive cell, and didn't keep that symmetry.", "The crystal lies 50 meV per atom above another structure of this formula, one built by analogy with a form of FeCoP, in space group Pnma.", "Another structure of this formula, one from the Materials Project in space group P-62m, lies 39 meV per atom below the crystal."]}, "run_times": {"this_property": ["r²SCAN single point with band energies (6 atoms, 1,210 k-points, bands at 105 k-points, spin-polarised): 26 s on 4 vCPUs (AMD EPYC).", "r²SCAN single point with band energies, 2 runs (6 atoms, 1,210 k-points, spin-polarised): 16 s (bands at 252 k-points) and 17 s (bands at 320 k-points) on 16 vCPUs (AMD EPYC).", "BoltzTraP2, band interpolation and Boltzmann transport, 2 runs (6 atoms, 10 bands): 5 s (105 irreducible k-points) and 6 s (252 irreducible k-points) on 4 vCPUs (AMD EPYC).", "Together these used 11 vCPU-minutes."]}}